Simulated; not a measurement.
{"formula": "LiPuF4", "space_group": "I4_1/a", "property": "relaxed structure and formation energy", "method": {"name": "r²SCAN+U (U = 1 eV on Pu)", "program": "dft", "known_error": "On 18 oxides and halides of Np and Pu in our tests, each left out of the fit of its elements' energies, it missed measured formation enthalpies by 0.04 eV per atom on average, but, partly against estimated enthalpies, it put some halides 0.05 to 0.27 too low."}, "notes": ["A learned potential took the relaxation's first steps, and DFT finished it. No distortion of lower symmetry was looked for, except any that an order of spins or orbitals brings, so the crystal may be unstable against one.", "The values with spin–orbit coupling rest on a further run, with no atom moved and the spins started along c. All the others leave it out.", "The hull is built from a list of measured and predicted phases of these elements, in the same method. Most of those were relaxed by a learned potential and then loosely by DFT, which in a few left the potential's cell as it was.", "The energies of the metals with a U, and of O₂, F₂ and Cl₂, each have a shift that is fitted to measured formation enthalpies.", "The density takes Pu's mass number as 244.", "The formation energy is relative to bcc Li, Pu's fitted energy and F₂'s fitted energy.", "Our list of phases has no other structure of this formula, so none was compared.", "The moments on plutonium are the spins alone, without the orbital moment, which opposes the spin and is usually as large or larger. The real moments on plutonium, and their order, may be quite different, or they may vanish. With five 5f electrons plutonium's real moment is about 1 μB at most, and with six it is zero, so a larger spin here doesn't mean a larger real moment.", "Plutonium has no stable isotope, so this crystal is radioactive.", "The formation energy isn't corrected for spin–orbit coupling.", "In our tests on NpO₂ and PuO₂, the gap in r²SCAN+U was 0.9 to 1.4 eV too narrow (against the measured gaps in McCleskey et al., J. Appl. Phys. 113, 013515, 2013).", "With spin–orbit coupling a gap in r²SCAN+U is usually too narrow, so it needn't be nearer the real one than the gap without.", "r²SCAN+U can choose the wrong magnetic order, or give one to a crystal that really has none."], "caution": "Some of these results are doubtful; see the notes after them.", "values": {"formation_energy_eV_per_atom": -3.833, "energy_above_hull_meV_per_atom": 47, "band_gap_eV": 1.96, "gap_is_direct": true, "least_direct_gap_eV": 1.96, "density_g_per_cm3": 6.84, "volume_Å3_per_atom": 13.23, "magnetic_order": "antiferromagnetic", "kind_of_order_is_decided_in_this_method": true, "net_moment_μB_per_formula_unit": 0.0, "band_gap_with_spin_orbit_eV": 1.79, "dimensions_of_bonding": 3, "is_polar": false, "nearest_neighbours_Å": {"Li–F": 1.9, "Pu–F": 2.37}, "neighbours": {"Li": "4 F at 1.90 Å [LiF₄ tetrahedron, angles 104 to 120°]", "Pu": "8 F (4 at 2.37 and 4 at 2.41 Å) [PuF₈ triangular dodecahedron]", "F": "1 Li at 1.90 Å and 2 Pu at 2.37 and 2.41 Å"}, "shortest_distances_of_other_pairs_Å": {"Li–Pu": 3.73, "Li–Li": 3.88, "Pu–Pu": 3.88}, "lowest_mixture_of_other_formulas": [{"formula": "PuF3", "space_group": "P6_3cm", "share_of_atoms": 0.667, "formation_energy_eV_per_atom": -4.229, "structure_is_by_analogy": true}, {"formula": "LiF", "space_group": "Fm-3m", "share_of_atoms": 0.333, "formation_energy_eV_per_atom": -3.182, "structure_is_from": "the Materials Project"}], "energy_above_that_mixture_meV_per_atom": 47}, "structure": {"origin_choice": 2, "cell": {"a": 5.276, "c": 11.407}, "sites": [["Li", "4a", 0, 0.25, 0.125], ["Pu", "4b", 0, 0.25, 0.625], ["F", "16f", 0.1595, 0.0191, 0.7919]], "relaxed_in": "r²SCAN+U (U = 1 eV on Pu)", "before_relaxation": {"source": "a calculated one from the Alexandria database", "space_group": "I4_1/a", "origin_choice": 2, "cell": {"a": 5.354, "c": 11.396}, "sites": [["Li", "4a", 0, 0.25, 0.125], ["Pu", "4b", 0, 0.25, 0.625], ["F", "16f", 0.1657, 0.0199, 0.7904]]}}, "notes_on_the_results": {"notes": ["Through its 4 F, Li shares corners with 8 Pu. Through its 8 F, Pu shares edges with 4 Pu, and corners with 8 Li.", "An order of the f orbitals strains the crystal by up to 0.7% and shifts atoms by up to 0.05 Å, which is averaged out in the structure that is given. Before that averaging, Pu has 8 F at 2.35 to 2.44 Å.", "Occupations of the f shells' natural orbitals, out of 1 for each spin, with U = 1 eV on Pu: Pu, majority 0.99 × 5, 0.05, 0.03 and minority 0.04, 0.02 × 5, 0.01. These 5f orbitals are found without spin–orbit coupling, which would mix them, so the real states are combinations of them.", "The electrons with a U may settle in several states, and this is the lowest that a search found in this cell. The orbitals with a U have less symmetry than the starting structure, and the atoms were free to follow.", "The band gap is direct, at the zone-boundary point k = (0.5, 0, 0.5). The conduction bands are as low at the zone-boundary point k = (0, 0, 1), to within 0.01 eV. Here k is in the reciprocal axes of the conventional cell."]}, "run_times": {"relaxation_and_ground_state": ["The learned potential PET-OMat, first guess at the structure, which DFT may not use (12 atoms): 8 s on 4 vCPUs (AMD EPYC).", "r²SCAN+U single point, 21 runs (spin-polarised): from 31 s (24 atoms, 18 k-points, light settings) to 3.0 min (12 atoms, 72 k-points) on 4 vCPUs (Intel Xeon), summing to 24 min.", "r²SCAN+U single point, 10 runs (24 atoms, 24 k-points, spin-polarised, light settings): 6 to 14 s each on 16 vCPUs, summing to 1.9 min.", "r²SCAN+U search for the lowest filling of the orbitals, 3 runs (12 atoms, spin-polarised, light settings): from 62 s (3×3×3 k-mesh) to 6.1 min (16 k-points) on 4 vCPUs (Intel Xeon), summing to 9.5 min.", "r²SCAN+U relaxation, 5 runs (12 atoms, spin-polarised): from 1.8 min (75 k-points, 8 steps) to 4.4 min (72 k-points, 15 steps) on 16 vCPUs, summing to 14 min.", "r²SCAN+U single point with band energies, 2 runs (12 atoms, 294 k-points, spin-polarised): 77 s (bands at 68 k-points) and 3.0 min (bands at 203 k-points) on 16 vCPUs (Intel Xeon).", "r²SCAN+U single point with band energies (12 atoms, 36 k-points, bands at 14 k-points, spin-polarised): 69 s on 4 vCPUs (Intel Xeon).", "r²SCAN+U+SOC single point with band energies, 2 runs (12 atoms, 36 k-points): 3.1 min (bands at 14 k-points) and 10 min (with a search for the band edges over many further k-points) on 16 vCPUs (Intel Xeon).", "Together these used 11 vCPU-hours."]}}